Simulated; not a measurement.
{"fragment": "SiCl2N(CH3)2", "formula": "SiC2H6NCl2", "face": "Mo₃Si(110)", "about": "Part of a network of reactions for the thermal atomic layer deposition of Mo3Si on itself. The slab was cut from the crystal at rev-vdW-DF2's lattice (a = 4.891 Å), and is 6.7 Å thick, with its lowest 44% of atoms held and Si outermost. In rev-vdW-DF2 it had the lowest surface energy of 15 endings of 5 low-index faces that aren't polar, each in its smallest cell, at chemical potentials midway between those of the film's equilibria with its two neighbouring solids. In rev-vdW-DF2's tests of this slab with Cl, CO and an adatom, a finer k-mesh than the energies' moved an energy of adsorption by up to 0.008 eV (0.5%), a wider cell (where the site was the same) by 0.005 eV (0.3%), and more held layers by 0.05 eV (3.1%), where the percentages are of those energies' mean size.", "method": "Plane-wave PAW DFT. rev-vdW-DF2 made the structures and vibrations, from starts that learned potentials proposed, and r²SCAN+rVV10, optB88-vdW and RPBE are single points on those structures. optB88-vdW is close kin to rev-vdW-DF2, so their agreement shows little, and RPBE has no dispersion, so it binds large fragments too weakly. A star marks what is adsorbed. Each fragment is alone in its cell on a clean face, where a film that grows is crowded and rough. Energies are electronic, with no zero-point energy unless they say so. The slab is Mo48Si24, with its lowest 32 atoms held, in a cell of 1.35 nm² by 25 Å, with a dipole correction. Its k-mesh is 2×2 shifted for structures and 3×3 shifted for energies, which are extrapolated from a Gaussian smearing of 0.2 eV. Each energy had a search for lower electronic states. rev-vdW-DF2's also tested for a magnet, and the other methods have spin only where it found one. Free molecules and solids were relaxed in rev-vdW-DF2 too, in cells and meshes of their own, and each method has one cutoff for them and the slab. Atoms count as bonded within 1.22 times the sum of their covalent radii plus 0.1 Å, and hollows of different stacking aren't told apart. Wavenumbers are with the slab held still, so by the reduced mass the stretch of a bond to one of its atoms is too low, by up to about half where that atom is much the lighter.", "search": "The learned potential PET-MAD relaxed 64 starts, which were made by docking it at random sites. It then tried 32 changes to the lowest. Another learned potential relaxed 96 more starts. DFT relaxed 5 of the proposed structures.", "known_errors": ["Against 9 binding energies of H, O and small molecules on Ru, Rh and Ir, derived from measurements, the mean absolute error was 0.33 eV (29% of the mean size) in rev-vdW-DF2, 0.49 (43%) in r²SCAN+rVV10, 0.33 (29%) in optB88-vdW and 0.29 (25%) in RPBE. In rev-vdW-DF2, all of them were too strong. RPBE's error is mostly that of NH₃ and two alkanes, which it binds too weakly or not at all. In rev-vdW-DF2, 7 differences between them of over 0.2 eV (0.61 on average) were 25% off, and 100% had the right sign. So rev-vdW-DF2 missed our pass mark (0.2 eV and 25%, with differences under 50% off and 85% right in sign). Trends between faces are barely tested. No measured case had a halogen, a precursor or a large ligand, or was on Mo or a compound.", "A random 75 early fragments were searched again, about three times as hard and from another seed. In rev-vdW-DF2 that found a state over 0.1 eV lower (3% of a mean formation energy) in 6 of them, by at most 0.8 eV. The larger ones among them had had about 50 to 65 starts on PET-MAD, where later ones have 112."], "first_starts_that_became_something_else_on_PET-MAD": {"SiClN(CH3)2* + Cl*": 8, "SiN(CH3)2* + 2 Cl*": 2}, "formation_energy_eV": {"reaction": "2 CH4(g) + NH3(g) + SiH4(g) + 2 HCl(g) → SiCl2N(CH3)2* + 5.5 H2(g)", "rev-vdW-DF2": -1.98, "r²SCAN+rVV10": -1.82, "optB88-vdW": -2.05, "RPBE": 0.13, "range": "2.18 eV, 146% of their mean size (0.23 eV without RPBE)", "signs": "differ, but only by RPBE's"}, "in_rev-vdW-DF2": {"bonded": "N to 1 Si; Si to 1 Mo and 1 Si; Cl to 1 Mo", "bonds_to_the_slab_Å": {"N5–Si(s)": [1.98], "Si10–Mo(s)": [2.48], "Si10–Si(s)": [2.64], "Cl11–Mo(s)": [2.72]}, "own_bonds_Å": {"C1–N5": 1.49, "N5–C6": 1.48, "N5–Si10": 1.91, "Si10–Cl11": 2.2, "Si10–Cl12": 2.1}, "bader_charge_e": -0.58, "bader_charges_e": {"C1": 0.28, "N5": -1.49, "C6": 0.29, "Si10": 1.62, "Cl11": -0.7, "Cl12": -0.74}, "work_function_eV": {"clean": 4.7, "with_it": 4.48}, "d_band_centre_of_the_bonded_atoms_when_clean_eV": -0.28, "largest_move_of_a_slab_atom_Å": 0.13, "wavenumbers_cm-1": "54 67 83 112 147 156 171 199 214 220 258 293 296 362 397 448 507 522 878 1006 1072 1104 1140 1205 1379 1406 1418 1424 1440 1443 2922 2928 2998 2998 3017 3027", "poses_and_their_eV_above_it_on_the_structures_mesh": [["N to 1 Si; Si to 1 Mo and 1 Si; Cl to 1 Mo", 0.0], ["N to 1 Si; Si to 1 Mo and 1 Si", 0.02], ["N to 1 Si; Si to 1 Mo and 1 Si; Cl to 1 Mo", 0.11], ["N to 1 Mo; Si to 2 Mo and 1 Si", 0.18], ["Si to 1 Mo and 1 Si; Cl to 1 Mo (×2)", 0.54]], "structure_Å": "C1 0.00 0.00 2.47; H2 -0.09 1.06 2.16; H3 0.10 -0.07 3.56; H4 0.89 -0.43 1.99; N5 -1.21 -0.74 2.03; C6 -2.38 -0.24 2.79; H7 -2.28 -0.50 3.86; H8 -3.31 -0.68 2.40; H9 -2.43 0.86 2.68; Si10 -0.80 -2.59 1.86; Cl11 -2.86 -3.31 2.18; Cl12 0.04 -3.07 3.73; Si(s) -1.48 -0.77 0.07; Mo(s) 0.06 -2.82 -0.46; Mo(s) -3.02 -3.01 -0.52"}, "run_times": ["a search for a fragment's poses with the learned potential PET-MAD (84 atoms): 234 s on 16 vCPUs (AMD EPYC).", "relaxations with a learned potential, and not DFT (84 atoms): 16 s on one shared H100.", "rev-vdW-DF2 relaxation of a slab, 6 runs (72 to 84 atoms): 31 to 434 s each on 16 vCPUs (AMD EPYC, Intel Xeon).", "rev-vdW-DF2 single point on a slab, with a search for lower electronic states, 4 runs (72 to 84 atoms): 15 to 701 s each on 16 vCPUs (AMD EPYC, Intel Xeon).", "r²SCAN+rVV10 single point on a slab, with a search for lower electronic states, 2 runs (72 to 84 atoms): 108 to 277 s each on 16 vCPUs (AMD EPYC).", "optB88-vdW single point on a slab, with a search for lower electronic states, 2 runs (72 to 84 atoms): 43 to 141 s each on 16 vCPUs (AMD EPYC, Intel Xeon).", "RPBE single point on a slab, with a search for lower electronic states, 2 runs (72 to 84 atoms): 35 to 751 s each on 16 vCPUs (AMD EPYC, Intel Xeon).", "rev-vdW-DF2 force constants of an adsorbate by finite differences in the DFT code, 2 runs (84 atoms): 907 to 2,087 s each on 16 vCPUs (AMD EPYC, Intel Xeon)."]}